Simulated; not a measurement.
{"formula": "C7H7IO", "space_group": "Pca2_1", "property": "electric field gradients and quadrupole couplings", "method": {"name": "r²SCAN+rVV10", "program": "dft", "known_error": "In our tests on 74 crystals, 83 quadrupole couplings of various elements lay typically 10% from the measured ones, and within 25% four times in five, though small ones can be far off."}, "notes": ["The gradients are for atoms at rest. Vzz is the tensor's principal value of largest size. A coupling is the size of eQVzz/h, for the isotope's tabulated quadrupole moment Q (Stone, IAEA, INDC(NDS)-0833, 2021). A site's number counts its element's sites in the structure's order.", "Spin–orbit coupling is left out, which can move the gradients at and beside I. In our tests it moved some heavy elements' by next to nothing, and Bi's in Bi₂Se₃ by over half.", "Our tests had no ²H. Where water or a CH₃, NH₃ or NH₄ group turns, a measured coupling is an average, and can be far smaller.", "The remaining notes are on the crystal's structure and ground state.", "In a crystal of molecules, the gap in r²SCAN+rVV10 was typically 35 to 45% narrower than by G₀W₀ in our tests."], "values": {"sites": {"C1": {"Vzz_1e21_V_per_m2": -3.52, "asymmetry": 0.16}, "C2": {"Vzz_1e21_V_per_m2": 2.83, "asymmetry": 0.14}, "C3": {"Vzz_1e21_V_per_m2": 2.01, "asymmetry": 0.17}, "C4": {"Vzz_1e21_V_per_m2": -2.76, "asymmetry": 0.59}, "C5": {"Vzz_1e21_V_per_m2": 2.08, "asymmetry": 0.23}, "C6": {"Vzz_1e21_V_per_m2": 2.92, "asymmetry": 0.16}, "C7": {"Vzz_1e21_V_per_m2": 4.61, "asymmetry": 0.09}, "H1": {"Vzz_1e21_V_per_m2": 2.84, "asymmetry": 0.06, "isotope": "2H", "quadrupole_coupling_size_MHz": 0.196, "highest_NQR_line_MHz": 0.15}, "H2": {"Vzz_1e21_V_per_m2": 2.86, "asymmetry": 0.07, "isotope": "2H", "quadrupole_coupling_size_MHz": 0.198, "highest_NQR_line_MHz": 0.152}, "H3": {"Vzz_1e21_V_per_m2": 2.7, "asymmetry": 0.08, "isotope": "2H", "quadrupole_coupling_size_MHz": 0.187, "highest_NQR_line_MHz": 0.144}, "H4": {"Vzz_1e21_V_per_m2": 2.78, "asymmetry": 0.09, "isotope": "2H", "quadrupole_coupling_size_MHz": 0.192, "highest_NQR_line_MHz": 0.148}, "H5": {"Vzz_1e21_V_per_m2": 2.69, "asymmetry": 0.09, "isotope": "2H", "quadrupole_coupling_size_MHz": 0.186, "highest_NQR_line_MHz": 0.144}, "H6": {"Vzz_1e21_V_per_m2": 2.83, "asymmetry": 0.07, "isotope": "2H", "quadrupole_coupling_size_MHz": 0.196, "highest_NQR_line_MHz": 0.15}, "H7": {"Vzz_1e21_V_per_m2": 2.87, "asymmetry": 0.09, "isotope": "2H", "quadrupole_coupling_size_MHz": 0.198, "highest_NQR_line_MHz": 0.153}, "O": {"Vzz_1e21_V_per_m2": 17.2, "asymmetry": 0.73, "isotope": "17O", "quadrupole_coupling_size_MHz": 10.6, "highest_NQR_line_MHz": 2.94}, "I": {"Vzz_1e21_V_per_m2": 109, "asymmetry": 0.06, "Vzz_axis": "towards a neighbouring C", "isotope": "127I", "quadrupole_coupling_size_MHz": 1812, "highest_NQR_line_MHz": 543}}}, "structure": {"cell": {"a": 6.177, "b": 7.019, "c": 16.7}, "sites": [["C", "4a", 0.0064, 0.2456, 0], ["C", "4a", 0.0237, 0.3175, 0.1409], ["C", "4a", 0.1157, 0.3265, 0.0647], ["C", "4a", 0.1772, 0.7676, 0.6517], ["C", "4a", 0.1955, 0.8398, 0.5114], ["C", "4a", 0.2118, 0.8452, 0.0868], ["C", "4a", 0.212, 0.3259, 0.4086], ["H", "4a", 0.0549, 0.9111, 0.0952], ["H", "4a", 0.1107, 0.3781, 0.1911], ["H", "4a", 0.0858, 0.2618, 0.4457], ["H", "4a", 0.1774, 0.2993, 0.3457], ["H", "4a", 0.2188, 0.4793, 0.4196], ["H", "4a", 0.224, 0.9038, 0.9603], ["H", "4a", 0.272, 0.3942, 0.0575], ["O", "4a", 0.0835, 0.2394, 0.9239], ["I", "4a", 0.1783, 0.7809, 0.2654]], "relaxed_in": "r²SCAN+rVV10", "starting_structure": "a measured one from the Crystallography Open Database"}, "ground_state": {"method": "r²SCAN+rVV10", "program": "dft", "energy_above_hull_meV_per_atom": 215, "magnetic_order": "none"}, "notes_on_the_results": {"notes": ["Among the atoms of I, Vzz lies along 4 different directions.", "By Löwdin's projections, I's p orbital along the axis of Vzz holds 1.09 electrons, and the two across it 1.95 each on average. These counts move charge from anions to cations, so they compare only between sites with like neighbours, and to about 0.03 electron. In our tests such counts followed large changes of a gradient, but not always those of about 10%."]}, "run_times": {"this_property": ["r²SCAN+rVV10 single point with electric field gradients (64 atoms, 60 k-points): 28 s on 16 vCPUs (Intel Xeon).", "r²SCAN+rVV10 single point (64 atoms, 60 k-points): 37 s on 16 vCPUs (AMD EPYC).", "Together these used 17 vCPU-minutes."]}}